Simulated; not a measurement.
{"formula": "ZrSnSe3S", "space_group": "Pmn2_1", "property": "relaxed structure and formation energy", "method": {"name": "r²SCAN+rVV10", "program": "dft", "known_error": "On layered crystals in our tests, it missed measured formation enthalpies by 0.08 eV per atom and volumes by 1.9% on average. Its competing phases and elements may have used any of our builds. Put on one zero, their energies agreed within 0.13 meV per atom in nine of ten, but about one magnetic run in fifty ended in another state."}, "notes": ["The values with spin–orbit coupling rest on a further run, with no atom moved. All the others leave it out. The states at the Fermi level that it has with the coupling are averaged over about 0.1 eV.", "The hull is built from a list of measured and predicted phases of these elements, in the same method. Most of those were relaxed by a learned potential and then loosely by DFT, which in a few left the potential's cell as it was.", "In our tests the cohesive energies of 22 transition metals missed by 0.4 eV per atom on average, and a compound carries its elements' errors in proportion.", "A label such as Se1 counts that element's sites, in the structure's order.", "Our list of phases has no other structure of this formula, so none was compared."], "caution": "Some of these results are doubtful; see the notes after them.", "values": {"formation_energy_eV_per_atom": -0.99, "energy_above_hull_meV_per_atom": 74, "cohesive_energy_eV_per_atom": 4.43, "band_gap_eV": 0.06, "gap_is_direct": false, "least_direct_gap_eV": 0.53, "density_g_per_cm3": 5.15, "volume_Å3_per_atom": 25.72, "magnetic_order": "none", "formation_energy_with_spin_orbit_eV_per_atom": -0.987, "band_gap_with_spin_orbit_eV": 0.0, "states_at_fermi_level_with_spin_orbit_per_eV_per_atom": 0.04, "dimensions_of_bonding": 2, "is_polar": true, "nearest_neighbours_Å": {"Zr–S": 2.5, "Sn–Se": 2.65}, "neighbours": {"Zr": "2 S at 2.50 Å and 4 Se (1 at 2.72, 2 at 2.75 and 1 at 2.79 Å) [ZrS₂Se₄ octahedron, angles 83 to 97°]", "Sn": "5 Se (1 at 2.65, 2 at 2.67 and 2 at 2.69 Å) and 1 S at 2.84 Å", "Se1": "2 Sn at 2.69 Å and 1 Zr at 2.72 Å", "Se2": "2 Sn at 2.67 Å and 1 Zr at 2.79 Å", "Se3": "1 Sn at 2.65 Å and 2 Zr at 2.75 Å", "S": "2 Zr at 2.50 Å (97° apart) and 1 Sn at 2.84 Å"}, "shortest_distances_of_other_pairs_Å": {"Zr–Zr": 3.76, "Sn–Sn": 3.76, "Zr–Sn": 3.76}, "lowest_mixture_of_other_formulas": [{"formula": "SnSe2", "space_group": "P-3m1", "share_of_atoms": 0.5, "formation_energy_eV_per_atom": -0.443, "structure_is_from": "the Materials Project"}, {"formula": "ZrS2", "space_group": "P-3m1", "share_of_atoms": 0.25, "formation_energy_eV_per_atom": -1.796, "structure_is_from": "the Materials Project"}, {"formula": "ZrSe2", "space_group": "P-3m1", "share_of_atoms": 0.25, "formation_energy_eV_per_atom": -1.57, "structure_is_from": "the Materials Project"}], "energy_above_that_mixture_meV_per_atom": 74}, "structure": {"cell": {"a": 3.757, "b": 6.654, "c": 12.349}, "sites": [["Zr", "2a", 0, 0.0731, 0], ["Sn", "2a", 0, 0.4392, 0.4728], ["Se", "2a", 0, 0.4261, 0.1111], ["Se", "2a", 0, 0.7475, 0.8572], ["Se", "2a", 0, 0.7767, 0.3587], ["S", "2a", 0, 0.0866, 0.6029]], "relaxed_in": "r²SCAN+rVV10", "before_relaxation": {"source": "a calculated one from the Open Quantum Materials Database", "space_group": "Pmn2_1", "cell": {"a": 3.77, "b": 6.76, "c": 13.338}, "sites": [["Zr", "2a", 0, 0.0272, 0], ["Sn", "2a", 0, 0.4891, 0.4654], ["Se", "2a", 0, 0.3839, 0.0978], ["Se", "2a", 0, 0.7127, 0.8622], ["Se", "2a", 0, 0.8259, 0.3628], ["S", "2a", 0, 0.1271, 0.5946]]}}, "notes_on_the_results": {"notes": ["DFT reaches this structure both by itself and after a learned potential has taken the relaxation's first steps. No distortion of lower symmetry was looked for, except any that an order of spins or orbitals brings, so the crystal may be unstable against one.", "With a gap as narrow as this crystal's, r²SCAN+rVV10 can put the wrong valley lowest, as it does in Ge.", "Through its 4 Se and 2 S, Zr shares edges with 2 Zr and 4 Sn. Through its 5 Se and 1 S, Sn shares edges with 4 Zr and 2 Sn.", "The strongest bonds, judged by their lengths, form layers, and the shortest contact between those is Se–Se at 3.76 Å.", "The formation energy is relative to ω-Zr (lower in r²SCAN+rVV10 than its usual form), grey Sn, trigonal Se and orthorhombic S₈.", "No lower state came from starting with parallel spins.", "The band gap is indirect, from Γ to a point near k = (0.47, 0.5, 0). The least direct gap lies at Γ. Here k is in the reciprocal axes of the conventional cell.", "With spin–orbit coupling it has no gap, as the valence and conduction bands overlap by at least 0.03 eV.", "In r²SCAN+rVV10, a gap as narrow as this crystal's is often half the real one, or less."]}, "run_times": {"relaxation_and_ground_state": ["The learned potential PET-MAD, first guess at the structure, which DFT may not use (12 atoms): 19 s on 4 vCPUs (AMD EPYC).", "r²SCAN+rVV10 single point, 4 runs (12 atoms): from 22 s (112 k-points, light settings) to 27 s (135 k-points) on 4 vCPUs (AMD EPYC), summing to 1.7 min.", "r²SCAN+rVV10 single point, 2 runs (12 atoms, 112 k-points, spin-polarised, light settings): 13 to 14 s each on 16 vCPUs (AMD EPYC).", "r²SCAN+rVV10 relaxation, 5 runs (12 atoms): from 11 s (60 k-points, 4 steps) to 23 s (64 k-points, 10 steps) on 16 vCPUs (AMD EPYC), summing to 95 s.", "r²SCAN+rVV10 relaxation, 2 runs (12 atoms, 30 k-points): 19 s (2 steps) and 19 s (3 steps) on 4 vCPUs (AMD EPYC).", "r²SCAN+rVV10 single point with band energies, 3 runs (12 atoms, 162 k-points): from 12 s (bands at 19 k-points) to 25 s (bands at 151 k-points) on 16 vCPUs (AMD EPYC), summing to 49 s.", "r²SCAN+rVV10+SOC single point with band energies (12 atoms, 135 k-points, bands at 12 k-points): 31 s on 16 vCPUs (AMD EPYC).", "r²SCAN+rVV10+SOC single point with density of states (12 atoms, 64 k-points, 512-point k-mesh for the density of states): 47 s on 16 vCPUs (AMD EPYC).", "Together these used 77 vCPU-minutes."]}}